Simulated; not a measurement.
{"formula": "RbPbLaCl6", "space_group": "P-31c", "property": "relaxed structure and formation energy", "method": {"name": "r²SCAN+rVV10", "program": "dft"}, "notes": ["A learned potential took the relaxation's first steps, and DFT finished it. No distortion of lower symmetry was looked for, except any that an order of spins or orbitals brings, so the crystal may be unstable against one.", "The values with spin–orbit coupling rest on a further run, with no atom moved. All the others leave it out. In our tests on four compounds of Pb, formation energies lay 0.12 eV per atom below measured enthalpies on average without the coupling, and 0.03 below with it.", "The hull is built from a list of measured and predicted phases of these elements, in the same method. Most of those were relaxed by a learned potential and then loosely by DFT, which in a few left the potential's cell as it was.", "Without spin–orbit coupling, which lowers free atoms of Tl, Pb, Bi and Po, the cohesive energy is too high.", "The formation energy is relative to bcc Rb, fcc Pb, double hcp La and Cl₂ molecules.", "Our list of phases has no other structure of this formula, so none was compared.", "Without spin–orbit coupling, the gap in r²SCAN+rVV10 of a halide of Tl or Pb is typically about 10% too narrow.", "With spin–orbit coupling a gap in r²SCAN+rVV10 is usually too narrow, so it needn't be nearer the real one than the gap without."], "structure": {"cell": {"a": 7.501, "c": 13.012}, "sites": [["Rb", "2b", 0, 0, 0], ["Pb", "2c", "1/3", "2/3", 0.25], ["La", "2d", "2/3", "1/3", 0.25], ["Cl", "12i", 0.0092, 0.3741, 0.6303]], "relaxed_in": "r²SCAN+rVV10", "before_relaxation": {"source": "a calculated one from the Alexandria database", "space_group": "P-31c", "cell": {"a": 7.552, "c": 13.975}, "sites": [["Rb", "2b", 0, 0, 0], ["Pb", "2c", "1/3", "2/3", 0.25], ["La", "2d", "2/3", "1/3", 0.25], ["Cl", "12i", 0.0116, 0.3741, 0.638]]}}, "values": {"formation_energy_eV_per_atom": -2.202, "energy_above_hull_meV_per_atom": 94, "cohesive_energy_eV_per_atom": 3.98, "band_gap_eV": 4.63, "gap_is_direct": true, "least_direct_gap_eV": 4.63, "density_g_per_cm3": 3.38, "volume_Å3_per_atom": 35.22, "magnetic_order": "none", "formation_energy_with_spin_orbit_eV_per_atom": -2.167, "band_gap_with_spin_orbit_eV": 4.19, "least_direct_gap_with_spin_orbit_eV": 4.21, "dimensions_of_bonding": 3, "is_polar": false, "nearest_neighbours_Å": {"La–Cl": 2.8, "Pb–Cl": 2.89, "Rb–Cl": 3.25}, "neighbours": {"Rb": "6 Cl at 3.25 Å [RbCl₆ octahedron, angles 85 to 95°]", "Pb": "6 Cl at 2.89 Å [PbCl₆ octahedron, angles 79 to 94°]", "La": "6 Cl at 2.80 Å [LaCl₆ octahedron, angles 82 to 94°]", "Cl": "1 La at 2.80 Å, 1 Pb at 2.89 Å and 1 Rb at 3.25 Å"}, "lowest_mixture_of_other_formulas": [{"formula": "RbPb2Cl5", "space_group": "P2_1/c", "share_of_atoms": 0.444, "formation_energy_eV_per_atom": -1.698, "structure_is_by_analogy": true}, {"formula": "LaCl3", "space_group": "P6_3/m", "share_of_atoms": 0.333, "formation_energy_eV_per_atom": -2.871, "structure_is_from": "the Materials Project"}, {"formula": "Rb2LaCl5", "space_group": "Pnma", "share_of_atoms": 0.222, "formation_energy_eV_per_atom": -2.628, "structure_is_from": "the Materials Project"}], "energy_above_that_mixture_meV_per_atom": 94}, "notes_on_the_results": {"notes": ["Through its 6 Cl, Pb shares edges with 3 La. Through its 6 Cl, La shares edges with 3 Pb. That count leaves out Rb.", "No moments survive from a start with parallel spins.", "The band gap is direct, at M."], "on_the_method": {"known_error": "On compounds with a large volume per atom in our tests, it missed measured formation enthalpies by 0.06 eV per atom and volumes by 1.7% on average. Its competing phases and elements may have used any of our builds. Put on one zero, their energies agreed within 0.13 meV per atom in nine of ten, but about one magnetic run in fifty ended in another state."}}, "run_times": {"relaxation_and_ground_state": ["The learned potential PET-MAD, first guess at the structure, which DFT may not use (18 atoms): 15 s on 4 vCPUs (AMD EPYC).", "r²SCAN+rVV10 single point, 2 runs (18 atoms): 13 s (12 k-points) and 29 s (18 k-points, spin-polarised) on 4 vCPUs (Intel Xeon).", "r²SCAN+rVV10 relaxation, 3 runs (18 atoms): from 6 s (18 k-points, 2 steps) to 22 s (18 k-points, 7 steps) on 16 vCPUs, summing to 41 s.", "r²SCAN+rVV10 single point with band energies, 2 runs (18 atoms, 18 k-points): 11 s (bands at 15 k-points) and 15 s (bands at 26 k-points) on 16 vCPUs (Intel Xeon).", "r²SCAN+rVV10+SOC single point with band energies, 2 runs (18 atoms, 12 k-points): 29 s (bands at 11 k-points) and 35 s (with a search for the band edges over many further k-points) on 16 vCPUs (Intel Xeon).", "Together these used 39 vCPU-minutes."]}}